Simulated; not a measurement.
{"formula": "Ta3Nb4V", "space_group": "P4/mmm", "property": "magnetic ground state among collinear orders", "method": {"name": "r²SCAN", "program": "dft", "known_error": "On metals of V to Ni other than oxides and halides in our tests, it told rightly whether a magnet has a net moment or is an antiferromagnet in 82 of 96, made strong magnets' net moments 14% too large on average, and gave moments to 13 of 22 that have no magnetic order. Its competing phases and elements may have used any of our builds. Put on one zero, their energies agreed within 0.13 meV per atom in nine of ten, but about one magnetic run in fifty ended in another state."}, "notes": ["The moments are spins alone, and a site's is that within a sphere whose radius is about 0.4 of its atom's shortest bond.", "A label such as Ta2 counts that element's sites, in the structure's order.", "The values with spin–orbit coupling rest on a further run, with no atom moved and the spins started along c. All the others leave it out.", "Plain r²SCAN's moments in the antiferromagnetic metals that we tested were about right where the measured ones are large, but 1 to 2 μB too high where those are about 2 μB or less. Plain r²SCAN also gives moments, small or large, to many metals that have no magnetic order."], "caution": "Some of these results are doubtful; see the notes after them.", "values": {"magnetic_order": "antiferromagnetic", "kind_of_order_is_decided_in_this_method": true, "net_moment_μB_per_formula_unit": 0.0, "site_moments_μB": {"Ta2": [0.05, -0.05], "V": [1.58, -1.58]}, "with_spin_orbit": {"sizes_of_spin_moments_μB": {"V": 1.57}}, "without_it_on_the_same_k_points": {"sizes_of_spin_moments_μB": {"V": 1.59}}, "list_of_orders": [{"order": "the ground state's order (spins opposed in all of the V–V pairs at 3.28 Å, none at 4.64 Å and none at 13.06 Å)", "energy_meV_per_magnetic_atom": -64}, {"order": "spins opposed in all of the V–V pairs at 3.28 Å, none at 4.64 Å and all at 13.06 Å", "energy_meV_per_magnetic_atom": -61}, {"order": "spins opposed in half of the V–V pairs at 3.28 Å, half at 4.64 Å and none at 13.06 Å", "energy_meV_per_magnetic_atom": -39}, {"order": "parallel spins (1.2 μB on V)", "energy_meV_per_magnetic_atom": 0}]}, "structure": {"cell": {"a": 3.286, "c": 13.056}, "sites": [["Ta", "1a", 0, 0, 0], ["Ta", "2g", 0, 0, 0.2545], ["Nb", "2h", 0.5, 0.5, 0.1282], ["Nb", "2h", 0.5, 0.5, 0.3821], ["V", "1b", 0, 0, 0.5]], "relaxed_in": "r²SCAN", "starting_structure": "a calculated one from the Alexandria database"}, "ground_state": {"method": "r²SCAN", "program": "dft", "energy_above_hull_meV_per_atom": 44}, "notes_on_the_results": {"notes": ["By their coarse meshes of k-points, the list's energies can be several meV off.", "Spins are opposed in all of the V–V pairs at 3.29 Å and in none at 4.65 Å. The spins form alternating (110) layers, 2.3 Å apart.", "This is the lowest state found from eight collinear starts. The list's distances and energies, per V, are from rougher runs with fewer k-points, on the structure relaxed from parallel spins. With the two compared states relaxed and with the full k-points, this state lies 72 meV per V below parallel spins. The list leaves out further states, from +0.4 up."]}}